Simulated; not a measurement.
{"formula": "Bi2CuTaO6", "space_group": "P2_1/c", "property": "spin–orbit splittings at the band edges", "method": {"name": "r²SCAN with spin–orbit coupling", "program": "dft", "known_error": "In our tests on 11 semiconductors with no atom heavier than tellurium, r²SCAN's split-off energies were typically 5% under the measured ones (in Carrier and Wei, arXiv:cond-mat/0403409), while its gaps are usually too narrow, and its spin splittings have had only one test against measurement (Sakano et al., arXiv:1205.3005)."}, "notes": ["The bands, and so the gap, were made self-consistent with spin–orbit coupling, with no atom moved.", "The crystal has an inversion, which with time reversal keeps every level twofold, so no band's spins are split.", "Coordinates of k are in the reciprocal axes of the conventional cell.", "The remaining notes are on the crystal's structure and ground state.", "r²SCAN binds monovalent Cu in oxides too weakly against divalent Cu and the metal, by about 0.1 eV for each Cu atom in our test against measurement. So it makes Cu₂O unstable against CuO and Cu, though the real one is stable.", "r²SCAN puts Cu's and Ag's filled d levels too high, so such a compound's gap is typically 0.8 to 1.5 eV too narrow, and can close.", "With spin–orbit coupling a gap in r²SCAN is usually too narrow, so it needn't be nearer the real one than the gap without."], "values": {"r²SCAN_gap_without_the_coupling_eV": 1.63, "r²SCAN_gap_with_the_coupling_eV": 1.3, "valence_top_at": "zone-boundary point k = (0.5, 0, 0)", "conduction_bottom_at": "zone-boundary point k = (0.5, 0, 0)", "valence_spin_splitting_meV": 0, "valence_spin_splitting_coefficient_α_eV_Å": 0, "conduction_spin_splitting_meV": 0, "conduction_spin_splitting_coefficient_α_eV_Å": 0}, "structure": {"cell": {"a": 5.682, "b": 4.985, "c": 11.246, "beta": 118.74}, "sites": [["Bi", "4e", 0.2028, 0.0378, 0.7065], ["Cu", "2a", 0, 0, 0], ["Ta", "2d", 0.5, 0, 0.5], ["O", "4e", 0.1705, 0.2186, 0.4544], ["O", "4e", 0.2628, 0.7295, 0.8471], ["O", "4e", 0.4222, 0.7114, 0.1306]], "relaxed_in": "r²SCAN", "starting_structure": "a calculated one from the Alexandria database"}, "ground_state": {"method": "r²SCAN", "program": "dft", "energy_above_hull_meV_per_atom": 101, "magnetic_order": "none"}, "notes_on_the_results": {"notes": ["Without the coupling, neither edge is a threefold level that lies clear of the other bands, so no split-off energy is given."]}, "run_times": {"this_property": ["r²SCAN+SOC single point with band energies (20 atoms, 36 k-points, with a search for the band edges over many further k-points): 16 s on 16 vCPUs (AMD EPYC)."]}}